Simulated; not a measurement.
{"formula": "Ba3CaAg2", "space_group": "C2/m", "property": "Bader charges", "method": {"name": "r²SCAN, with Bader's analysis of the density", "program": "our DFT code", "known_error": "In our tests on over 100 crystals, our DFT code's and VASP's mean charges of an element differed by 0.01 e in the median, and by about 0.3 e at most, in perchlorates, where our DFT code's match a calculation with all the electrons."}, "notes": ["Sites are numbered by element in the order of the structure's list, and are given only where an element's atoms differ by 0.05 e or more.", "A Bader charge is not an oxidation state: in a salt it's usually smaller, and in an alloy it also counts how the atoms share the space.", "Our own script averages the atoms' charges, and gives any maximum of the density on a bond between two like atoms of a non-metal or metalloid to those atoms.", "The remaining notes are on the crystal's structure and ground state.", "r²SCAN can give a metal moments that are too large, or that the real one lacks, and can choose the wrong order."], "caution": "Some of these results are doubtful; see the notes after them.", "structure": {"cell": {"a": 19.661, "b": 4.727, "c": 13.439, "beta": 122.85}, "sites": [["Ba", "4i", 0.085, 0, 0.4285], ["Ba", "4i", 0.0849, 0, 0.9511], ["Ba", "4i", 0.3398, 0, 0.2554], ["Ca", "4i", 0.3303, 0, 0.7375], ["Ag", "4i", 0.2635, 0, 0.4501], ["Ag", "4i", 0.2666, 0, 0.9519]], "relaxed_in": "r²SCAN", "starting_structure": "a calculated one from the Alexandria database"}, "values": {"mean_charges_e": null}, "ground_state": {"method": "r²SCAN", "program": "our DFT code", "energy_above_hull_meV_per_atom": 16, "magnetic_order": "ferromagnetic", "kind_of_order_is_decided_in_this_method": false}, "notes_on_the_results": {"notes": ["A run for this analysis departs from the ground state's: a moment differs by 0.18 μB. So one of the two isn't converged, or they are in different states. For that reason its figures, which follow, don't count as the crystal's values.", "Bader charges, in e, as each element's mean: Ba +0.71, Ca +0.72 and Ag −1.39.", "The density has maxima away from the nuclei, whose 0.07 electrons per formula unit belong to no atom.", "Where an element's atoms differ, their charges by site are: Ba1 +0.62, Ba2 +0.77, Ba3 +0.74, Ag1 −1.49 and Ag2 −1.29.", "The atoms' regions have mean volumes, in Å³, of: Ba 46.4, Ca 36.0 and Ag 42.4."]}, "run_times": {"this_property": ["Our DFT code, r²SCAN single point with Bader charges (12 atoms, 192 k-points, spin-polarised): 15 min on 16 vCPUs (AMD EPYC)."]}}